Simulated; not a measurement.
{"formula": "Ta2VO6", "space_group": "P4_2/mnm", "property": "electronic permittivity and Born charges", "method": {"name": "HSE06 perturbation theory, with the ions held, on the structure from r²SCAN+U (U = 1 eV on V), in its magnetic order and averaged over that order's domains", "program": "dft", "known_error": "In our tests of HSE06 on 15 magnetic insulators, beside four in which it gave no value or didn't finish, the electronic permittivity was typically 6% from the measured one, and no crystal's mean error was much over 10%, except in two compounds of Eu, whose values were 20 and 51% too high."}, "notes": ["The indices and the reflectance, at normal incidence, hold well below the gap and above the vibrations, and the polarisability is by Clausius and Mossotti's relation. A single permittivity is a mean over directions, and the single index and the reflectance follow from the mean electronic permittivity. The principal indices are listed lowest first, and the birefringence is their spread.", "Tensors have x along a and y in the plane of a and b, and a Born tensor is that of the atom at its site's listed position, with a row for each direction of the field. An element's sites are numbered in the structure's order.", "The structure's stability wasn't tested in HSE06.", "The values leave out spin–orbit coupling.", "The remaining notes are on the crystal's structure and ground state.", "In our tests on oxides, the gap in r²SCAN with a U missed measured ones by 0.5 eV on average, and was about as often too wide as too narrow.", "r²SCAN+U can choose the wrong magnetic order, or give one to a crystal that really has none."], "caution": "Some of these results are doubtful; see the notes after them.", "structure": {"cell": {"a": 4.778, "c": 9.149}, "sites": [["Ta", "4e", 0, 0, 0.3306], ["V", "2a", 0, 0, 0], ["O", "4f", 0.313, 0.313, 0], ["O", "8j", 0.2951, 0.2951, 0.3233]], "relaxed_in": "r²SCAN+U (U = 1 eV on V)", "starting_structure": "a measured one from the Crystallography Open Database"}, "values": {"electronic_permittivity": 5.55, "refractive_index": 2.36, "principal_refractive_indices": [2.278, 2.278, 2.505], "birefringence": 0.227, "reflectance_below_the_gap": 0.163, "electronic_polarisability_Å3_per_formula_unit": 15.0, "electronic_permittivity_tensor": [[5.19, 0, 0], [0, 5.19, 0], [0, 0, 6.28]], "born_charges_e": [{"site": "Ta", "mean": 7.43, "tensor": [[6.88, 0.83, 0], [0.83, 6.88, 0], [0, 0, 8.51]]}, {"site": "V", "mean": 1.57, "tensor": [[1.85, 0.34, 0], [0.34, 1.85, 0], [0, 0, 1.01]]}, {"site": "O1", "mean": -2.66, "tensor": [[-1.93, -0.74, 0], [-0.74, -1.93, 0], [0, 0, -4.12]]}, {"site": "O2", "mean": -2.77, "tensor": [[-2.94, -1.73, 0.78], [-1.73, -2.94, 0.78], [0.33, 0.33, -2.45]]}]}, "ground_state": {"method": "r²SCAN+U", "program": "dft", "energy_above_hull_meV_per_atom": 0, "magnetic_order": "antiferromagnetic"}, "notes_on_the_results": {"notes": ["Where the gap without exact exchange is narrow or closed, as it is here, HSE06's electronic permittivity can be far off.", "The remaining notes are on the crystal's structure and ground state.", "Its volume ends 5% larger than in the measured structure from which it began, which is beyond the usual error.", "The lowest calculated mixture of competing phases rests on the fitted energy of V, with which that metal's compounds are usually off by 0.1 eV for each of its atoms, and seldom by over 0.3. Alloys and other metal-rich compounds of V are left out in r²SCAN+U, and one of them might lower the mixture."]}, "run_times": {"this_property": ["HSE06 single point (36 atoms, 24 k-points, spin-polarised): 12 min on 16 vCPUs (Intel Xeon).", "HSE06 DFPT permittivity and Born charges with their ground state (36 atoms, 24 k-points, spin-polarised): 56 min on 32 vCPUs (AMD EPYC).", "Together these used 33 vCPU-hours."]}}